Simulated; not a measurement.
{"material": "amorphous In₇₈Sn₁₂W₁₀ oxide", "family": "amorphous oxide semiconductors", "design": {"base": "In", "second": "Sn", "second_percent": 12, "third": "W", "third_percent": 10, "fourth": null, "fourth_percent": 0}, "nominal_atomic_percent": {"In": 28.78, "O": 63.1, "Sn": 4.43, "W": 3.69}, "method": "One cell of this glass, which learned potentials quenched from the melt and DFT then relaxed. One cell's values scatter about the glass's. Springs kept the hot anions from pairing. So fast a quench leaves more disorder than a real glass has, and the composition may really crystallise or unmix. VASP then calculated the cells in r²SCAN+rVV10 at one k-point, without spin. A cell counts as relaxed if no force is over 0.15 eV/Å. A learned potential proposes how the ions follow a strain or a field, and directions in which it slides are pinned. That can leave one cell's modulus a fifth too high. The moduli are Voigt's averages, an upper bound. Neighbours are counted within 1.32 times the cation's usual distance to its three nearest anions, and their means are over the cations. The mean bond length averages each kind of bond's median. The formation energy is from the elements' crystals and molecules, whose runs had their own cutoff and k-meshes, with no correction. The electrons' responses are plain r²SCAN's. The spectrum is of independent electrons on a finer mesh, with the empty bands raised by HSE06's shift. Tauc's line is fitted where α is 30,000 to 200,000 per cm, and no gap is given where it ends well below the cells' lowest transitions. The index is at 633 nm, from ε∞ in a finite field, with that spectrum's dispersion.", "check_against_measurements": {"summary": "Against measurements on dense films and bulk glasses of oxides and oxynitrides, this method's mean error, and its root-mean-square error in a change, were: density 1% low and 5% (45 cases); Young's modulus 18% low and 21% (29 cases); index 1% high and 3% (34 cases); dielectric constant κ 3% low and 37% (76 cases); Tauc gap 13% low and 23% (31 cases, and 1 with no value). Over amorphous materials of all sorts, they were 1% high and 2% for 50 bond lengths, and 1% high and 13% for 53 coordination numbers. No formation energy or thermal conductivity was compared.", "properties": {"density": {"bar": "met", "least_change_taken_as_resolved": "12%"}, "Young's modulus": {"bar": "missed, with an error in a change of 21% (23% among films), against a bar of 11% and 64% for predicting no change", "least_change_taken_as_resolved": "26%"}, "refractive index": {"bar": "missed, with an error in a change of 4.1% among films, against a bar of 3.5% and 19% for predicting no change", "least_change_taken_as_resolved": "7%"}, "dielectric constant κ": {"bar": "missed, with an error in a change of 37% (45% among films), against a bar of 15% and 90% for predicting no change", "least_change_taken_as_resolved": "57%"}, "mean bond length": {"bar": "missed, with an error in a change of 2.7% among films, against a bar of 2% and 22% for predicting no change", "least_change_taken_as_resolved": "4%"}, "mean coordination number": {"bar": "missed, with an error in a change of 13% (15% among films), against a bar of 10% and 69% for predicting no change", "least_change_taken_as_resolved": "17%"}}}, "atoms_in_the_cell": {"In": 28, "O": 62, "Sn": 4, "W": 4}, "density_g_per_cm3": 6.989, "youngs_modulus_gpa": 112.504, "mean_coordination": 5.667, "mean_bond_length_angstrom": 2.119, "formation_energy_ev_per_atom": -1.863, "bulk_modulus_gpa": 109.229, "shear_modulus_gpa": 42.348, "failures": [], "structure_from_the_learned_potential": {"cubic_cell_side_angstrom": 10.89, "positions_angstrom": {"In": [[4.576, 4.969, 6.03], [3.547, 1.426, 6.269], [0.447, 1.773, 6.622], [3.894, 9.245, 10.185], [5.112, 7.52, 4.037], [1.671, 9.833, 1.472], [2.364, 1.874, 3.296], [7.692, 5.593, 4.706], [0.866, 9.987, 4.545], [6.788, 2.791, 6.267], [5.504, 8.152, 7.472], [2.483, 7.009, 2.042], [5.576, 3.174, 3.206], [1.867, 1.333, 9.679], [5.254, 3.07, 9.231], [7.014, 8.704, 10.376], [1.991, 4.3, 8.015], [5.967, 5.539, 1.262], [9.098, 2.273, 8.931], [0.5, 6.925, 10.114], [6.764, 0.201, 8.038], [9.079, 7.929, 7.619], [1.938, 9.129, 7.628], [7.801, 5.658, 9.65], [4.055, 6.161, 9.671], [7.215, 1.479, 0.918], [10.515, 1.537, 1.319], [9.01, 7.795, 1.867]], "O": [[3.822, 5.6, 0.964], [3.51, 2.736, 10.251], [10.885, 3.486, 8.349], [1.977, 2.27, 5.204], [2.256, 2.222, 7.791], [5.77, 1.159, 2.484], [9.203, 9.148, 5.908], [3.481, 7.846, 8.408], [8.384, 9.769, 8.652], [4.59, 7.087, 5.982], [5.139, 7.637, 10.682], [6.531, 9.631, 6.38], [4.85, 2.926, 5.152], [1.27, 8.081, 5.828], [6.748, 1.736, 9.762], [1.182, 2.552, 0.432], [9.89, 3.222, 5.869], [0.131, 8.646, 8.73], [8.923, 5.769, 2.938], [8.115, 1.534, 7.214], [2.131, 10.617, 6.163], [8.735, 9.236, 3.266], [6.563, 3.513, 1.432], [2.893, 6.564, 4.054], [5.948, 9.609, 3.754], [3.657, 0.188, 3.533], [10.781, 0.811, 8.491], [8.786, 1.396, 2.39], [9.114, 1.097, 10.639], [8.22, 4.07, 8.381], [0.933, 0.52, 2.712], [2.73, 10.482, 9.013], [0.755, 5.83, 7.08], [5.869, 4.951, 10.046], [7.569, 6.772, 0.627], [9.679, 4.187, 0.707], [3.541, 3.186, 2.347], [9.064, 9.015, 0.172], [6.256, 10.145, 0.976], [5.614, 9.687, 9.005], [5.259, 1.7, 7.465], [7.149, 7.645, 4.676], [0.592, 10.828, 0.053], [1.987, 5.336, 9.911], [1.133, 8.598, 3.003], [4.102, 4.634, 8.111], [5.802, 5.531, 3.412], [7.176, 7.35, 8.518], [6.578, 4.857, 6.357], [7.752, 0.45, 4.745], [10.451, 0.659, 5.077], [4.177, 8.422, 2.433], [7.586, 3.296, 4.336], [10.517, 3.296, 3.09], [1.375, 5.034, 1.919], [10.617, 6.688, 1.193], [0.277, 5.807, 4.226], [3.59, 10.5, 0.977], [2.061, 8.067, 0.231], [2.541, 4.818, 5.868], [9.729, 6.274, 8.974], [9.033, 6.257, 6.227]], "Sn": [[2.63, 3.947, 0.701], [9.16, 2.005, 4.279], [9.831, 4.8, 7.265], [9.999, 10.232, 9.728]], "W": [[1.54, 6.315, 5.293], [7.794, 9.525, 4.838], [10.363, 4.88, 2.151], [4.961, 10.361, 2.405]]}}, "structure_relaxed_by_dft": {"cubic_cell_side_angstrom": 10.878, "positions_angstrom": {"In": [[4.577, 4.969, 6.013], [3.542, 1.42, 6.247], [0.449, 1.771, 6.617], [3.887, 9.227, 10.18], [5.099, 7.524, 4.037], [1.669, 9.81, 1.485], [2.337, 1.881, 3.304], [7.695, 5.592, 4.696], [0.781, 9.939, 4.549], [6.788, 2.782, 6.25], [5.507, 8.126, 7.472], [2.469, 6.985, 2.037], [5.562, 3.176, 3.198], [1.876, 1.324, 9.668], [5.263, 3.073, 9.212], [7.015, 8.692, 10.381], [2.003, 4.29, 7.996], [5.967, 5.544, 1.263], [9.091, 2.274, 8.93], [0.514, 6.917, 10.089], [6.756, 0.202, 8.042], [9.075, 7.928, 7.599], [1.943, 9.122, 7.607], [7.812, 5.653, 9.661], [4.06, 6.148, 9.665], [7.207, 1.479, 0.922], [10.51, 1.529, 1.322], [9.043, 7.798, 1.878]], "O": [[3.824, 5.591, 0.967], [3.525, 2.727, 10.241], [0.001, 3.473, 8.337], [1.967, 2.296, 5.21], [2.273, 2.215, 7.785], [5.764, 1.168, 2.482], [9.201, 9.161, 5.893], [3.475, 7.827, 8.407], [8.376, 9.756, 8.645], [4.565, 7.09, 5.98], [5.139, 7.626, 10.693], [6.512, 9.622, 6.375], [4.839, 2.925, 5.146], [1.228, 8.074, 5.82], [6.745, 1.729, 9.755], [1.189, 2.542, 0.432], [9.87, 3.234, 5.854], [0.139, 8.636, 8.71], [8.919, 5.759, 2.922], [8.117, 1.532, 7.214], [2.119, 10.598, 6.126], [8.706, 9.241, 3.265], [6.564, 3.52, 1.429], [2.882, 6.567, 4.05], [5.943, 9.591, 3.746], [3.671, 0.219, 3.557], [10.779, 0.799, 8.478], [8.776, 1.382, 2.387], [9.112, 1.093, 10.631], [8.207, 4.066, 8.379], [0.932, 0.499, 2.723], [2.74, 10.467, 8.993], [0.755, 5.823, 7.065], [5.878, 4.95, 10.038], [7.577, 6.779, 0.644], [9.665, 4.163, 0.688], [3.535, 3.176, 2.348], [9.072, 9.009, 0.178], [6.249, 10.144, 0.981], [5.613, 9.666, 9.005], [5.257, 1.691, 7.451], [7.133, 7.637, 4.706], [0.605, 10.807, 0.057], [1.992, 5.321, 9.894], [1.059, 8.563, 2.992], [4.118, 4.627, 8.096], [5.789, 5.54, 3.414], [7.178, 7.333, 8.514], [6.58, 4.854, 6.349], [7.717, 0.477, 4.759], [10.43, 0.67, 5.069], [4.138, 8.44, 2.436], [7.575, 3.309, 4.316], [10.515, 3.271, 3.075], [1.374, 5.021, 1.905], [10.618, 6.668, 1.176], [0.268, 5.775, 4.204], [3.577, 10.518, 0.975], [2.071, 8.057, 0.227], [2.543, 4.828, 5.865], [9.727, 6.262, 8.963], [9.034, 6.26, 6.214]], "Sn": [[2.639, 3.933, 0.697], [9.142, 2.008, 4.27], [9.815, 4.795, 7.26], [9.998, 10.218, 9.714]], "W": [[1.519, 6.307, 5.282], [7.762, 9.531, 4.838], [10.357, 4.862, 2.137], [4.938, 10.362, 2.399]]}}, "run_times": ["melt and quench on the learned potential PET-MAD-S 1.6 (with VASP's single points, to correct its pressure), 6 runs (97 to 103 atoms): 3,626 to 5,132 s each on 16 vCPUs (AMD EPYC).", "r²SCAN+rVV10 relaxation in VASP, 6 runs (97 to 103 atoms): 738 to 5,486 s each on 16 vCPUs (AMD EPYC, Intel Xeon).", "r²SCAN response to a field in VASP, 4 runs (97 to 103 atoms): 1,220 to 3,762 s each on 16 vCPUs (AMD EPYC, Intel Xeon).", "r²SCAN+rVV10 force constants in VASP, 4 runs (97 to 103 atoms): 939 to 1,511 s each on 16 vCPUs (AMD EPYC, Intel Xeon).", "r²SCAN+rVV10 elastic constants in VASP, 6 runs (97 to 103 atoms): 1,638 to 3,131 s each on 16 vCPUs (AMD EPYC, Intel Xeon).", "HSE06 levels in VASP, 4 runs (97 to 103 atoms): 204 to 481 s each on 16 vCPUs (AMD EPYC, Intel Xeon).", "r²SCAN optical spectrum in VASP, 4 runs (97 to 103 atoms): 1,163 to 3,096 s each on 16 vCPUs (AMD EPYC, Intel Xeon)."]}